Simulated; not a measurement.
{"material": "amorphous Sn₆₈In₁₅Ge₁₂Si₅ oxide", "family": "amorphous oxide semiconductors", "design": {"base": "Sn", "second": "Si", "second_percent": 5, "third": "Ge", "third_percent": 12, "fourth": "In", "fourth_percent": 15}, "nominal_atomic_percent": {"Ge": 4.1, "In": 5.13, "O": 65.81, "Si": 1.71, "Sn": 23.25}, "method": "One cell of this glass, which learned potentials quenched from the melt and DFT then relaxed. One cell's values scatter about the glass's. Springs kept the hot anions from pairing. So fast a quench leaves more disorder than a real glass has, and the composition may really crystallise or unmix. VASP then calculated the cells in r²SCAN+rVV10 at one k-point, without spin. A cell counts as relaxed if no force is over 0.15 eV/Å. A learned potential proposes how the ions follow a strain or a field, and directions in which it slides are pinned. That can leave one cell's modulus a fifth too high. The moduli are Voigt's averages, an upper bound. Neighbours are counted within 1.32 times the cation's usual distance to its three nearest anions, and their means are over the cations. The mean bond length averages each kind of bond's median. The formation energy is from the elements' crystals and molecules, whose runs had their own cutoff and k-meshes, with no correction. The electrons' responses are plain r²SCAN's. The spectrum is of independent electrons on a finer mesh, with the empty bands raised by HSE06's shift. Tauc's line is fitted where α is 30,000 to 200,000 per cm, and no gap is given where it ends well below the cells' lowest transitions. The index is at 633 nm, from ε∞ in a finite field, with that spectrum's dispersion.", "check_against_measurements": {"summary": "Against measurements on dense films and bulk glasses of oxides and oxynitrides, this method's mean error, and its root-mean-square error in a change, were: density 1% low and 5% (45 cases); Young's modulus 18% low and 21% (29 cases); index 1% high and 3% (34 cases); dielectric constant κ 3% low and 37% (76 cases); Tauc gap 13% low and 23% (31 cases, and 1 with no value). Over amorphous materials of all sorts, they were 1% high and 2% for 50 bond lengths, and 1% high and 13% for 53 coordination numbers. No formation energy or thermal conductivity was compared.", "properties": {"density": {"bar": "met", "least_change_taken_as_resolved": "12%"}, "Young's modulus": {"bar": "missed, with an error in a change of 21% (23% among films), against a bar of 11% and 64% for predicting no change", "least_change_taken_as_resolved": "26%"}, "refractive index": {"bar": "missed, with an error in a change of 4.1% among films, against a bar of 3.5% and 19% for predicting no change", "least_change_taken_as_resolved": "7%"}, "dielectric constant κ": {"bar": "missed, with an error in a change of 37% (45% among films), against a bar of 15% and 90% for predicting no change", "least_change_taken_as_resolved": "57%"}, "mean bond length": {"bar": "missed, with an error in a change of 2.7% among films, against a bar of 2% and 22% for predicting no change", "least_change_taken_as_resolved": "4%"}, "mean coordination number": {"bar": "missed, with an error in a change of 13% (15% among films), against a bar of 10% and 69% for predicting no change", "least_change_taken_as_resolved": "17%"}}}, "atoms_in_the_cell": {"Ge": 4, "In": 4, "O": 64, "Si": 2, "Sn": 23}, "density_g_per_cm3": 5.908, "youngs_modulus_gpa": 98.605, "mean_coordination": 5.636, "mean_bond_length_angstrom": 2.047, "formation_energy_ev_per_atom": -1.757, "bulk_modulus_gpa": 81.173, "shear_modulus_gpa": 37.997, "failures": [], "structure_from_the_learned_potential": {"cubic_cell_side_angstrom": 10.945, "positions_angstrom": {"Ge": [[1.612, 6.086, 6.453], [3.426, 0.206, 3.32], [6.715, 1.643, 10.875], [9.361, 1.303, 4.893]], "In": [[8.499, 6.95, 4.392], [4.209, 5.228, 8.339], [9.456, 4.074, 6.74], [6.916, 1.353, 7.525]], "O": [[9.7, 10.235, 1.825], [1.819, 1.349, 2.769], [10.119, 10.51, 9.847], [4.022, 7.185, 3.713], [6.122, 10.368, 6.5], [5.255, 4.587, 6.571], [5.709, 1.37, 9.412], [9.718, 8.034, 9.253], [3.347, 2.995, 10.34], [7.885, 5.79, 10.659], [3.413, 3.114, 1.949], [10.11, 10.674, 4.657], [1.492, 8.68, 9.77], [7.524, 0.147, 0.201], [6.528, 6.187, 4.117], [5.513, 6.946, 8.737], [2.76, 0.552, 10.107], [10.805, 2.877, 8.513], [4.363, 9.104, 9.674], [3.293, 7.938, 0.845], [7.209, 0.262, 2.933], [8.746, 0.739, 8.197], [3.737, 0.172, 1.543], [2.312, 10.11, 4.184], [0.612, 4.625, 6.712], [0.244, 7.026, 7.47], [10.178, 8.005, 4.823], [4.795, 9.713, 3.781], [5.443, 6.016, 1.21], [3.1, 3.51, 7.659], [5.025, 7.705, 6.072], [3.521, 5.751, 10.341], [2.334, 2.729, 5.11], [8.867, 5.999, 2.621], [5.632, 4.302, 9.678], [0.121, 5.951, 10.016], [0.323, 1.715, 0.494], [8.221, 2.595, 10.292], [10.335, 2.274, 5.967], [9.736, 2.03, 3.28], [0.203, 9.717, 6.94], [5.973, 8.609, 1.092], [7.373, 8.531, 3.364], [8.685, 9.28, 6.483], [0.592, 4.463, 3.89], [4.954, 1.74, 7.03], [4.492, 4.14, 4.03], [9.092, 5.582, 8.211], [1.201, 10.117, 1.107], [6.946, 9.287, 8.893], [5.99, 2.753, 1.04], [2.783, 5.415, 5.291], [1.794, 7.788, 5.745], [7.681, 1.369, 5.4], [2.524, 5.43, 1.861], [0.27, 7.367, 1.184], [8.909, 4.786, 4.889], [8.799, 8.236, 0.705], [4.578, 1.247, 4.299], [3.436, 9.454, 7.087], [2.661, 6.574, 7.827], [10.151, 4.31, 1.172], [7.701, 3.378, 7.665], [2.148, 1.076, 7.609]], "Si": [[10.272, 6.588, 8.732], [10.121, 9.341, 5.709]], "Sn": [[6.253, 10.906, 4.585], [2.926, 9.73, 0.047], [0.044, 0.643, 2.27], [3.711, 1.763, 8.699], [2.456, 1.789, 0.775], [3.462, 8.708, 5.054], [7.606, 4.414, 9.348], [9.793, 4.227, 3.12], [4.595, 4.203, 0.6], [5.042, 7.402, 10.637], [2.461, 4.233, 3.469], [9.961, 1.589, 9.716], [9.497, 6.189, 0.762], [4.843, 5.876, 5.128], [4.234, 2.933, 5.665], [5.747, 7.455, 2.725], [7.7, 9.723, 1.684], [8.795, 9.668, 8.43], [1.881, 6.488, 0.37], [1.693, 8.629, 7.733], [1.259, 2.683, 6.917], [10.612, 9.093, 0.245], [5.356, 8.852, 7.781]]}}, "structure_relaxed_by_dft": {"cubic_cell_side_angstrom": 10.862, "positions_angstrom": {"Ge": [[1.56, 6.028, 6.348], [3.37, 0.248, 3.315], [6.648, 1.702, 10.839], [9.295, 1.292, 4.872]], "In": [[8.404, 6.954, 4.356], [4.182, 5.2, 8.24], [9.335, 4.017, 6.689], [6.842, 1.273, 7.494]], "O": [[9.645, 10.12, 1.85], [1.804, 1.332, 2.828], [10.128, 10.437, 9.776], [3.888, 7.085, 3.671], [6.041, 10.249, 6.413], [5.237, 4.525, 6.496], [5.627, 1.336, 9.4], [9.669, 7.969, 9.172], [3.228, 3.02, 10.3], [7.757, 5.85, 10.531], [3.417, 2.954, 2.024], [10.132, 10.613, 4.597], [1.532, 8.518, 9.769], [7.6, 0.256, 0.169], [6.459, 6.246, 4.025], [5.578, 6.872, 8.619], [2.727, 0.522, 10.055], [10.738, 2.868, 8.515], [4.363, 8.993, 9.599], [3.343, 7.882, 0.936], [7.098, 0.359, 2.811], [8.712, 0.758, 8.141], [3.725, 0.174, 1.55], [2.285, 10.058, 4.204], [0.568, 4.567, 6.604], [0.214, 6.944, 7.381], [10.133, 7.935, 4.742], [4.759, 9.541, 3.695], [5.412, 6.012, 1.252], [3.059, 3.492, 7.618], [4.975, 7.623, 6.011], [3.529, 5.822, 10.188], [2.312, 2.681, 5.075], [8.834, 6.027, 2.604], [5.524, 4.26, 9.632], [0.125, 5.875, 9.929], [0.285, 1.683, 0.583], [8.135, 2.665, 10.227], [10.258, 2.231, 5.966], [9.673, 2.025, 3.271], [0.158, 9.619, 6.957], [5.964, 8.618, 1.052], [7.29, 8.641, 3.419], [8.61, 9.241, 6.362], [0.597, 4.551, 3.724], [4.889, 1.69, 7.015], [4.503, 4.079, 3.97], [8.983, 5.529, 8.138], [1.237, 10.014, 1.165], [6.944, 9.283, 8.794], [5.91, 2.806, 1.076], [2.765, 5.334, 5.233], [1.726, 7.736, 5.666], [7.622, 1.277, 5.363], [2.594, 5.201, 1.648], [0.285, 7.281, 1.192], [8.799, 4.739, 4.838], [8.732, 8.2, 0.666], [4.582, 1.17, 4.298], [3.402, 9.372, 7.053], [2.632, 6.533, 7.719], [9.937, 4.229, 1.113], [7.574, 3.329, 7.596], [2.115, 1.042, 7.59]], "Si": [[10.183, 6.509, 8.655], [10.079, 9.261, 5.637]], "Sn": [[6.281, 10.687, 4.485], [2.983, 9.645, 0.106], [0.062, 0.571, 2.369], [3.665, 1.77, 8.678], [2.382, 1.765, 0.784], [3.404, 8.621, 5.025], [7.478, 4.419, 9.258], [9.674, 4.207, 3.076], [4.456, 4.227, 0.674], [5.12, 7.31, 10.539], [2.455, 4.146, 3.437], [9.855, 1.598, 9.716], [9.391, 6.152, 0.727], [4.82, 5.807, 5.049], [4.227, 2.862, 5.605], [5.589, 7.58, 2.732], [7.661, 9.709, 1.625], [8.816, 9.611, 8.328], [1.901, 6.498, 0.312], [1.687, 8.52, 7.707], [1.238, 2.654, 6.906], [10.572, 9.022, 0.266], [5.344, 8.772, 7.713]]}}, "run_times": ["melt and quench on the learned potential PET-MAD-S 1.6 (with VASP's single points, to correct its pressure), 6 runs (97 to 102 atoms): 3,244 to 4,817 s each on 16 vCPUs (AMD EPYC).", "r²SCAN+rVV10 relaxation in VASP, 6 runs (97 to 102 atoms): 732 to 5,259 s each on 16 vCPUs (AMD EPYC, Intel Xeon).", "r²SCAN response to a field in VASP, 4 runs (97 to 102 atoms): 1,482 to 2,466 s each on 16 vCPUs (AMD EPYC, Intel Xeon).", "r²SCAN+rVV10 force constants in VASP, 4 runs (97 to 102 atoms): 1,619 to 2,168 s each on 16 vCPUs (AMD EPYC).", "r²SCAN+rVV10 elastic constants in VASP, 6 runs (97 to 102 atoms): 1,881 to 2,838 s each on 16 vCPUs (AMD EPYC, Intel Xeon).", "HSE06 levels in VASP, 4 runs (97 to 102 atoms): 203 to 355 s each on 16 vCPUs (AMD EPYC, Intel Xeon).", "r²SCAN optical spectrum in VASP, 4 runs (97 to 102 atoms): 1,233 to 2,564 s each on 16 vCPUs (AMD EPYC, Intel Xeon)."]}